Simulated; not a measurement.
{"formula": "BaSrIn2Ge2", "space_group": "P-3m1", "property": "optical response and colour of a metal", "method": {"name": "r²SCAN", "program": "dft", "known_error": "In our tests on 21 metals, its reflectance near 633 nm missed the measured one by 4 percentage points in the median, but by 19 to 28 in copper, TiN and AuAl₂, and in an earlier test by 38 in VN."}, "notes": ["The spectrum is that of independent particles, without local fields or spin–orbit coupling. The free electrons' damping isn't calculated, but taken as 0.1 eV. The transitions between bands are smeared by 0.1 eV, and their lifetimes, which would smooth peaks and dips, are left out.", "A reflectance is a flat surface's at normal incidence, and the colour is that of its mirror reflection in daylight. They and ε are means over polarisations. The film is free-standing and has that mean ε, and the sunlight is AM1.5G. The sphere is far smaller than the wavelength, and a value for a range is a mean over photon energy.", "The lowest plasmon is taken as the first energy at which ε₁ rises through zero with an ε₂ under 2, or under 5 if that zero is sharp. The strongest peak of energy loss can lie far higher. Over 8 eV ε₁ often grazes zero, so the plasmon can be many eV wide, and another zero could have counted. Its energy hasn't been tested against measurement."], "structure": {"cell": {"a": 4.539, "c": 10.147}, "sites": [["Ba", "1a", 0, 0, 0], ["Sr", "1b", 0, 0, 0.5], ["In", "2d", "1/3", "2/3", 0.2341], ["Ge", "2d", "1/3", "2/3", 0.7009]], "relaxed_in": "r²SCAN", "starting_structure": "a calculated one from the Alexandria database"}, "values": {"unscreened_plasma_energy_of_free_electrons_eV": 3.33, "polarisation_of_plasmon_and_onset": "none, as they are those of the mean ε", "lowest_plasmon_eV": 11.14, "interband_onset_eV": null, "reflectance_percent": {"450 nm": 43, "550 nm": 41, "633 nm": 43, "650 nm": 43}, "permittivity_at_633_nm": {"ε1": 7.7, "ε2": 15}, "interband_ε2": {"0.5 eV": 5.8, "0.75 eV": 7.6, "1 eV": 6.2, "1.25 eV": 6.6, "1.5 eV": 12, "2 eV": 15, "3 eV": 13, "5 eV": 6.3}, "colour_CIELAB": {"L*": 70, "a*": 3, "b*": -2, "C*": 3}, "sunlight_absorbed_by_an_opaque_piece_percent": 57, "daylight_through_a_10_nm_film_percent": 30, "width_of_hyperbolic_range_eV": 0.0, "absorption_of_a_small_sphere_in_water_um2_per_um3": {"400 to 700 nm": 13, "700 to 1350 nm": 6.7}, "mean_interband_ε2_from_800_to_2500_nm": 7.3}, "ground_state": {"method": "r²SCAN", "program": "dft", "energy_above_hull_meV_per_atom": 41, "magnetic_order": "none"}, "notes_on_the_results": {"notes": ["The mean ε₁ first rises through zero at 0.87 eV, but with an ε₂ of 8.8 that is too damped to count as a plasmon. The lowest zero that is sharp, or has little loss, is the plasmon at 11.14 eV. By axis, the lowest plasmons are: none under 8 eV (a zero at 0.73 eV is too damped) across c and 1.13 eV along c.", "Up to 8 eV, the mean ε₂ of the transitions between bands has a local peak of 15 at 1.8 eV. It is already over 1 at 0.3 eV, the lowest energy that is looked at, so no onset is given. A clear window, in which it stays under 1 just above the plasmon, is looked for only where the plasmon lies under 5 eV.", "At 633 nm, depending on the polarisation, it reflects 46% across c and 37% along c, a contrast of 9 points.", "Between 0.5 and 5 eV, a small sphere of it in water absorbs with its most prominent peak at 1.03 eV, where its cross-section for each volume is 13 μm² per μm³ and ε is −2.9 + 3.4i for the polarisation that absorbs most. By 5 eV that cross-section has risen further, to 86. The sphere's plasmon needs ε₁ near −3.5 and a small ε₂.", "From 3.12 eV to 4.83 eV, ε₁ is negative for one polarisation and positive for another, and that is the widest of several such stretches. But to count as hyperbolic it has to be larger in size than ε₂ in both, and no such range is 0.05 eV wide. Within that stretch it comes nearest at 3.94 eV, where ε is −4.8 + 12i across c and 5.1 + 12i along c."]}, "run_times": {"this_property": ["r²SCAN single point with independent-particle optics (6 atoms, 450 k-points, 98 bands, k·p interpolation between the k-points): 58 s on 4 vCPUs (AMD EPYC)."]}}